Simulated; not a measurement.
{"formula": "C18H18O2", "space_group": "P-1", "property": "relaxed structure and formation energy", "method": {"name": "r²SCAN+rVV10", "program": "dft", "known_error": "On molecular and organic crystals with hydrogen in our tests, none with a Hubbard U, it put 14 formation energies 0.1 eV per atom below their measured enthalpies, and made volumes 5% too small, on average. Its competing phases and elements may have used any of our builds. Put on one zero, their energies agreed within 0.13 meV per atom in nine of ten, but about one magnetic run in fifty ended in another state."}, "notes": ["The hull is built from a list of measured and predicted phases of these elements, in the same method. Most of those were relaxed by a learned potential and then loosely by DFT, which in a few left the potential's cell as it was.", "The formation energy leaves out zero-point energy, which matters with so much hydrogen.", "The cohesive energy is relative to free atoms, and not to free molecules.", "An organic compound can lie far above the hull and still keep, since its bonds change only over high barriers.", "The groups are judged by their atoms' distances, and leave out bonds to metals.", "A label such as C1 counts that element's sites, in the structure's order.", "The formation energy is relative to graphite, H₂ molecules and O₂ molecules.", "Our list of phases has no other structure of this formula, so none was compared.", "In a crystal of molecules, the gap in r²SCAN+rVV10 was typically 35 to 45% narrower than by G₀W₀ in our tests."], "values": {"formation_energy_eV_per_atom": -0.133, "energy_above_hull_meV_per_atom": 154, "cohesive_energy_eV_per_atom": 5.04, "band_gap_eV": 4.21, "gap_is_direct": false, "least_direct_gap_eV": 4.24, "density_g_per_cm3": 1.28, "volume_Å3_per_atom": 9.06, "magnetic_order": "none", "covalent_groups_of_non_metals_per_formula_unit": {"C18H18O2": 1}, "dimensions_of_bonding": 0, "is_polar": false, "nearest_neighbours_Å": {"H–O": 1.02, "C–H": 1.08, "C–O": 1.23, "C–C": 1.33}, "neighbours": {"C1": "3 H at 1.09 Å and 1 C at 1.53 Å", "C2": "2 O at 1.23 and 1.31 Å (123° apart) and 1 C at 1.52 Å", "C3 and C5": "1 H at 1.09 Å and 2 C (1 at 1.33 and 1 at 1.50 to 1.52 Å) (C–C–C 124 to 127°)", "C4": "4 C (2 at 1.52 and 2 at 1.53 Å)", "C6, C9, C10, C11, C12, C14, C15, C16, C17 and C18": "1 H at 1.08 to 1.09 Å and 2 C at 1.39 to 1.40 Å (C–C–C 120 to 121°)", "C7 and C13": "3 C at 1.39 to 1.53 Å", "C8": "2 H at 1.09 and 1.10 Å (107° apart) and 2 C at 1.50 and 1.51 Å (C–C–C 112°)", "H1, H2, H4, H5, H6, H7, H8, H9, H10, H11, H12, H13, H14, H15, H16, H17 and H18": "1 C at 1.08 to 1.10 Å", "H3": "1 O at 1.02 Å, facing 1 O at 1.54 Å (O–H···O 177°)", "O1": "1 C at 1.23 Å", "O2": "1 H at 1.02 Å and 1 C at 1.31 Å"}, "lowest_mixture_of_other_formulas": [{"formula": "CH4", "space_group": "I-43m", "share_of_atoms": 0.461, "formation_energy_eV_per_atom": -0.258, "structure_is_from": "the Materials Project"}, {"formula": "C", "share_of_atoms": 0.382}, {"formula": "H2O", "space_group": "R-3", "share_of_atoms": 0.158, "formation_energy_eV_per_atom": -1.067, "structure_is_from": "the Materials Project"}], "energy_above_that_mixture_meV_per_atom": 154}, "structure": {"cell": {"a": 8.753, "b": 9.096, "c": 9.373, "alpha": 100.13, "beta": 109.73, "gamma": 91.2}, "sites": [["C", "2i", 0.0105, 0.0906, 0.2269], ["C", "2i", 0.0351, 0.3611, 0.3433], ["C", "2i", 0.0387, 0.7056, 0.9337], ["C", "2i", 0.0627, 0.2483, 0.2156], ["C", "2i", 0.1684, 0.7835, 0.0434], ["C", "2i", 0.2265, 0.2286, 0.71], ["C", "2i", 0.2426, 0.2564, 0.2307], ["C", "2i", 0.2559, 0.7366, 0.194], ["C", "2i", 0.2835, 0.207, 0.0997], ["C", "2i", 0.303, 0.1039, 0.6686], ["C", "2i", 0.3176, 0.3659, 0.7788], ["C", "2i", 0.3673, 0.3025, 0.373], ["C", "2i", 0.4379, 0.7471, 0.2321], ["C", "2i", 0.4454, 0.2031, 0.1099], ["C", "2i", 0.4311, 0.7488, 0.7484], ["C", "2i", 0.4697, 0.1161, 0.6973], ["C", "2i", 0.4705, 0.6989, 0.6171], ["C", "2i", 0.4845, 0.3777, 0.8078], ["H", "2i", -0.0057, 0.5994, 0.9499], ["H", "2i", 0.0309, 0.0088, 0.1367], ["H", "2i", 0.063, 0.5677, 0.4401], ["H", "2i", 0.0827, 0.0667, 0.3391], ["H", "2i", 0.0965, 0.2191, 0.688], ["H", "2i", 0.1177, 0.9212, 0.7853], ["H", "2i", 0.1878, 0.1722, -0.0117], ["H", "2i", 0.215, 0.89, 0.0298], ["H", "2i", 0.2105, 0.6232, 0.1916], ["H", "2i", 0.2283, 0.8114, 0.286], ["H", "2i", 0.233, -0.0035, 0.6142], ["H", "2i", 0.2592, 0.4639, 0.8116], ["H", "2i", 0.3397, 0.3403, 0.4773], ["H", "2i", 0.3046, 0.7496, 0.7396], ["H", "2i", 0.3752, 0.6601, 0.5061], ["H", "2i", 0.4449, 0.5151, 0.1381], ["H", "2i", 0.4742, 0.1642, 0.0065], ["H", "2i", 0.4712, 0.9817, 0.335], ["O", "2i", 0.0349, 0.6764, 0.5733], ["O", "2i", 0.086, 0.5, 0.3523]], "relaxed_in": "r²SCAN+rVV10", "before_relaxation": {"source": "a measured one from the Crystallography Open Database", "space_group": "P-1", "cell": {"a": 8.858, "b": 9.52, "c": 9.71, "alpha": 101.61, "beta": 109.91, "gamma": 92.24}, "sites": [["C", "2i", 0.0004, 0.1029, 0.2202], ["C", "2i", 0.0307, 0.3637, 0.34], ["C", "2i", 0.0442, 0.7048, 0.9332], ["C", "2i", 0.0545, 0.2544, 0.213], ["C", "2i", 0.1685, 0.7827, 0.0436], ["C", "2i", 0.234, 0.2193, 0.7063], ["C", "2i", 0.2341, 0.2637, 0.2314], ["C", "2i", 0.2546, 0.7402, 0.1894], ["C", "2i", 0.2774, 0.2219, 0.1063], ["C", "2i", 0.308, 0.1021, 0.6707], ["C", "2i", 0.3239, 0.3514, 0.7734], ["C", "2i", 0.3554, 0.3027, 0.3718], ["C", "2i", 0.4349, 0.7522, 0.2288], ["C", "2i", 0.4381, 0.2194, 0.121], ["C", "2i", 0.4428, 0.7394, 0.7394], ["C", "2i", 0.4721, 0.1158, 0.7026], ["C", "2i", 0.4837, 0.6977, 0.6145], ["C", "2i", 0.4896, 0.3663, 0.8059], ["H", "2i", 0.0065, 0.6081, 0.9424], ["H", "2i", 0.0182, 0.0281, 0.138], ["H", "2i", 0.053, 0.557, 0.428], ["H", "2i", 0.0582, 0.085, 0.3188], ["H", "2i", 0.111, 0.189, 0.68], ["H", "2i", 0.119, 0.915, 0.791], ["H", "2i", 0.194, 0.1967, 0.0049], ["H", "2i", 0.2106, 0.8815, 0.0364], ["H", "2i", 0.213, 0.63, 0.175], ["H", "2i", 0.231, 0.812, 0.281], ["H", "2i", 0.241, 0.006, 0.622], ["H", "2i", 0.277, 0.436, 0.807], ["H", "2i", 0.33, 0.3329, 0.4617], ["H", "2i", 0.332, 0.741, 0.729], ["H", "2i", 0.403, 0.666, 0.513], ["H", "2i", 0.445, 0.542, 0.142], ["H", "2i", 0.467, 0.19, 0.034], ["H", "2i", 0.477, 0.968, 0.327], ["O", "2i", 0.0284, 0.671, 0.5742], ["O", "2i", 0.0757, 0.4981, 0.3467]]}}, "measured": ["Measured at 293 K: a = 8.858 Å, b = 9.520 Å, c = 9.710 Å, α = 101.61°, β = 109.91° and γ = 92.24° (Zhou et al., Green Chemistry, 2022; COD 7244969). The relaxed volume is 8.0% smaller. In the measured cell, the relaxed fractional coordinates put every atom but H within 0.20 Å of its measured place, and every H within 0.35 Å. A measured place of H is often rough, above all where it was found with X-rays, which hardly see H and put it too near the atom that it is bonded to."], "notes_on_the_results": {"notes": ["DFT reaches this structure both by itself and after a learned potential has taken the relaxation's first steps. No distortion of lower symmetry was looked for, except any that an order of spins or orbitals brings, so the crystal may be unstable against one.", "Its volume ends 8% smaller than in the measured structure from which it began. The calculation leaves out thermal and zero-point expansion.", "The strongest bonds, judged by their lengths, form separate C₁₈H₁₈O₂ groups, and the shortest contact between those is H–O at 1.54 Å. Between atoms other than H it is O–O at 2.56 Å.", "No moments survive from a start with parallel spins.", "The band gap is indirect, from the zone-boundary point k = (0.5, −0.5, 0) to the zone-boundary point k = (0, 0.5, 0). The least direct gap lies at the zone-boundary point k = (0, 0.5, 0). Here k is in the reciprocal axes of the conventional cell."]}, "run_times": {"relaxation_and_ground_state": ["The learned potential PET-MAD, first guess at the structure, which DFT may not use (76 atoms): 56 s on 4 vCPUs (AMD EPYC).", "r²SCAN+rVV10 single point, 2 runs (76 atoms, 18 k-points, spin-polarised): 17 to 28 s each on 16 vCPUs (Intel Xeon).", "r²SCAN+rVV10 relaxation, 5 runs (76 atoms): from 22 s (12 k-points, 8 steps) to 80 s (18 k-points, 13 steps) on 16 vCPUs (Intel Xeon), summing to 4.0 min.", "r²SCAN+rVV10 single point with band energies, 3 runs (76 atoms, 18 k-points): from 27 s (bands at 15 k-points) to 57 s (bands at 76 k-points) on 16 vCPUs, summing to 2.1 min.", "Together these used 1.9 vCPU-hours."]}}